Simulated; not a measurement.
{"material": "amorphous As₆Se₉₄", "family": "selector and phase-change alloys", "design": {"base": "Se", "second": "As", "second_percent": 6, "third": null, "third_percent": 0, "fourth": null, "fourth_percent": 0}, "nominal_atomic_percent": {"As": 6.0, "Se": 94.0}, "method": "One cell of this glass, which learned potentials quenched from the melt and DFT then relaxed. One cell's values scatter about the glass's. The melts were cooled under a load, which was chosen to bring six trial glasses near their measured densities. So fast a quench leaves more disorder than a real glass has, and the composition may really crystallise or unmix. VASP then calculated the cells in r²SCAN+rVV10 at one k-point, without spin. A learned potential proposes how the ions follow a strain or a field, and directions in which it slides are pinned. That can leave one cell's modulus a fifth too high. The moduli are Voigt's averages, an upper bound. Neighbours are counted within 0.4 Å of the sum of their covalent radii but not across four-membered rings, and their means are over the atoms. The mean bond length averages each kind of bond's median. The formation energy is from the elements' crystals and molecules, with no correction. The electrons' responses are plain r²SCAN's. The spectrum is of independent electrons on a finer mesh, with the empty bands raised by HSE06's shift. Tauc's line is fitted where α is 100,000 to 400,000 per cm. The index is at 1550 nm, from that spectrum alone. The index leaves out the defects' absorption, below the Tauc gap or under 0.25 eV in r²SCAN. A nearly gapless cell's index can be a fifth from the others'.", "check_against_measurements": {"summary": "Against measurements on chalcogenide films and glasses, this method's mean error, and its root-mean-square error in a change, were: density 3% low and 4% (32 cases, and 1 with no value); Young's modulus 14% low and 20% (32 cases); index 7% high and 11% (18 cases); dielectric constant κ 4% high and 24% (8 cases, and 2 with no value); Tauc gap 22% low and 29% (27 cases). Over amorphous materials of all sorts, they were 1% high and 2% for 50 bond lengths, and 1% high and 13% for 53 coordination numbers. Between like materials the Tauc gap did no better than predicting no change. There were too few cases to judge dielectric constant κ. No formation energy or thermal conductivity was compared.", "properties": {"density": {"bar": "met", "least_change_taken_as_resolved": "10%"}, "Young's modulus": {"bar": "missed, with an error in a change of 20%, against a bar of 13% and 44% for predicting no change", "least_change_taken_as_resolved": "22%"}, "refractive index": {"bar": "missed, with an error in a change of 11%, against a bar of 3.5% and 22% for predicting no change", "least_change_taken_as_resolved": "13%"}, "mean bond length": {"bar": "missed, with an error in a change of 2.7% among films, against a bar of 2% and 22% for predicting no change", "least_change_taken_as_resolved": "4%"}, "mean coordination number": {"bar": "missed, with an error in a change of 13% (15% among films), against a bar of 10% and 69% for predicting no change", "least_change_taken_as_resolved": "17%"}}, "failed": {"Tauc gap, between like materials": "an error in a change of 29%, against a bar of 9% and 24% for predicting no change"}}, "atoms_in_the_cell": {"As": 6, "Se": 94}, "density_g_per_cm3": 4.184, "youngs_modulus_gpa": 11.074, "mean_coordination": 2.08, "mean_bond_length_angstrom": 2.368, "formation_energy_ev_per_atom": 0.087, "bulk_modulus_gpa": 9.608, "shear_modulus_gpa": 4.233, "failures": [], "structure_from_the_learned_potential": {"cubic_cell_side_angstrom": 14.577, "positions_angstrom": {"As": [[6.801, 4.738, 6.704], [0.643, 12.458, 5.04], [11.767, 12.872, 3.223], [14.212, 1.317, 0.078], [0.455, 5.828, 9.402], [4.922, 14.356, 1.736]], "Se": [[11.427, 13.951, 10.664], [6.556, 10.481, 9.71], [1.039, 4.08, 3.821], [9.37, 1.646, 12.771], [8.677, 2.078, 5.109], [10.832, 1.349, 5.671], [7.022, 0.681, 7.673], [6.335, 11.0, 0.768], [0.279, 0.076, 7.54], [4.92, 1.48, 7.111], [4.67, 11.1, 3.721], [10.974, 7.938, 2.286], [13.983, 1.799, 12.296], [9.881, 5.115, 10.356], [6.554, 14.297, 9.819], [0.644, 9.258, 6.572], [9.059, 5.586, 6.507], [5.831, 3.273, 3.526], [3.042, 8.032, 9.332], [12.123, 7.119, 5.826], [8.503, 10.906, 1.775], [2.966, 1.26, 1.768], [10.7, 10.676, 9.299], [11.867, 4.3, 8.04], [11.356, 10.831, 4.406], [11.214, 10.662, 11.6], [14.367, 14.207, 11.591], [11.159, 4.564, 13.657], [10.212, 8.058, 0.085], [11.335, 1.36, 9.49], [9.814, 10.387, 14.501], [13.65, 3.856, 9.521], [5.603, 5.957, 12.576], [7.022, 2.229, 12.684], [10.084, 11.851, 6.091], [1.774, 2.12, 4.809], [2.821, 4.775, 0.171], [3.063, 8.432, 11.648], [12.912, 4.871, 6.04], [14.336, 8.911, 10.809], [9.157, 5.344, 12.552], [8.643, 3.311, 9.476], [9.415, 13.957, 12.449], [7.618, 13.679, 14.406], [14.1, 11.288, 6.825], [12.532, 8.026, 7.941], [14.057, 3.699, 0.476], [13.523, 3.82, 2.758], [10.233, 4.583, 1.221], [3.726, 14.113, 6.473], [0.729, 2.297, 6.997], [5.928, 14.378, 3.969], [8.201, 0.2, 3.679], [14.144, 8.815, 4.304], [5.652, 7.087, 4.396], [3.271, 12.874, 2.658], [6.663, 4.557, 9.101], [9.102, 5.439, 4.167], [7.913, 12.39, 9.666], [4.526, 5.22, 3.514], [1.664, 5.358, 7.311], [13.664, 7.165, 12.344], [5.481, 10.412, 7.607], [2.282, 10.077, 8.554], [11.926, 0.86, 0.703], [6.079, 0.078, 13.005], [11.705, 13.238, 14.513], [4.925, 5.785, 0.249], [13.138, 12.022, 1.465], [13.859, 8.151, 14.433], [6.783, 2.943, 1.311], [2.362, 13.89, 8.352], [5.334, 8.237, 12.15], [1.548, 8.462, 0.359], [13.558, 10.857, 11.774], [3.144, 2.489, 14.312], [5.489, 6.763, 6.721], [2.876, 3.098, 9.843], [3.32, 10.258, 5.319], [2.879, 12.274, 11.454], [5.045, 9.435, 1.904], [10.708, 0.038, 7.569], [1.762, 10.834, 0.263], [13.445, 14.005, 4.503], [1.891, 4.846, 11.065], [7.17, 9.7, 6.129], [8.905, 7.646, 3.389], [0.508, 10.718, 3.306], [2.219, 14.448, 11.9], [7.901, 11.769, 5.274], [10.366, 8.407, 8.833], [3.58, 11.47, 13.559], [9.066, 2.555, 1.594], [3.7, 4.551, 8.197]]}}, "structure_relaxed_by_dft": {"cubic_cell_side_angstrom": 14.619, "positions_angstrom": {"As": [[6.955, 4.744, 6.871], [0.405, 12.839, 5.251], [11.515, 12.433, 3.373], [14.397, 0.891, 14.585], [0.506, 5.792, 9.36], [5.066, 14.544, 1.681]], "Se": [[11.677, 13.783, 10.549], [6.093, 10.557, 9.466], [1.123, 4.005, 3.64], [9.649, 1.302, 12.983], [8.556, 2.181, 5.151], [10.702, 1.445, 5.698], [6.946, 0.872, 7.808], [6.266, 11.079, 0.802], [0.215, 0.221, 7.413], [4.774, 1.528, 7.266], [4.449, 11.324, 3.638], [10.85, 8.112, 2.502], [14.206, 1.491, 12.248], [10.368, 5.235, 10.362], [6.736, 14.442, 9.932], [0.755, 9.693, 7.002], [9.247, 5.44, 6.514], [5.742, 3.314, 3.545], [3.017, 8.317, 9.541], [12.272, 7.033, 5.715], [8.438, 10.753, 1.733], [3.163, 1.442, 1.499], [10.528, 10.658, 9.051], [12.119, 4.017, 7.842], [11.217, 10.643, 4.938], [10.808, 10.437, 11.396], [0.407, 14.119, 11.389], [11.164, 4.536, 13.74], [10.355, 7.931, 0.234], [11.465, 1.222, 9.549], [9.596, 10.168, 14.411], [13.858, 3.753, 9.456], [5.899, 6.755, 12.871], [7.476, 2.0, 12.469], [9.734, 11.998, 6.153], [1.972, 2.104, 4.699], [3.156, 4.902, 14.614], [2.748, 8.515, 11.886], [13.241, 4.84, 5.98], [14.086, 8.788, 10.891], [9.608, 5.867, 12.46], [8.9, 3.512, 9.699], [9.779, 13.692, 12.325], [7.801, 13.448, 14.411], [13.944, 11.55, 6.996], [12.477, 7.884, 7.901], [14.248, 3.282, 0.365], [13.67, 3.557, 2.619], [10.303, 4.53, 1.278], [3.712, 14.12, 6.556], [1.024, 2.363, 6.894], [5.781, 0.007, 4.013], [8.089, 0.21, 3.84], [14.168, 8.962, 4.36], [5.554, 7.136, 4.461], [3.248, 13.071, 2.501], [6.973, 4.832, 9.287], [9.034, 5.355, 4.168], [7.632, 12.324, 9.478], [4.424, 5.263, 3.623], [1.92, 5.388, 7.398], [13.764, 7.007, 12.502], [5.227, 10.385, 7.279], [2.32, 10.45, 8.815], [12.12, 0.425, 0.652], [6.272, 14.585, 13.129], [11.823, 12.805, 0.023], [5.16, 6.096, 0.379], [12.878, 11.401, 1.709], [13.925, 8.074, 14.565], [6.731, 2.981, 1.366], [2.206, 13.837, 8.288], [4.918, 8.88, 12.665], [1.511, 8.721, 0.396], [13.121, 10.653, 11.827], [3.59, 2.657, 14.11], [5.716, 6.835, 6.814], [3.055, 3.237, 9.99], [2.668, 10.485, 5.291], [3.538, 12.405, 11.658], [4.783, 9.614, 2.005], [10.606, 0.072, 7.583], [1.207, 11.064, 14.428], [13.107, 13.952, 4.421], [1.883, 4.926, 11.144], [7.01, 9.69, 5.911], [8.734, 7.572, 3.433], [0.858, 10.753, 3.653], [2.769, 14.582, 11.716], [7.673, 11.804, 5.063], [10.218, 8.461, 8.374], [3.287, 11.96, 13.982], [9.019, 2.57, 1.612], [3.961, 4.758, 8.447]]}}, "run_times": ["melt and quench on a learned NEP in LAMMPS, and an anneal on PET-MAD-S 1.6, 6 runs (100 atoms): 1,048 to 1,594 s each on 4 vCPUs (AMD EPYC).", "r²SCAN+rVV10 relaxation in VASP, 6 runs (100 atoms): 586 to 2,111 s each on 16 vCPUs (AMD EPYC, Intel Xeon).", "r²SCAN response to a field in VASP, 4 runs (100 atoms): 2,051 to 4,631 s each on 16 vCPUs (AMD EPYC).", "r²SCAN+rVV10 force constants in VASP, 4 runs (100 atoms): 501 to 1,090 s each on 16 vCPUs (AMD EPYC, Intel Xeon).", "r²SCAN+rVV10 elastic constants in VASP, 6 runs (100 atoms): 676 to 1,736 s each on 16 vCPUs (AMD EPYC, Intel Xeon).", "HSE06 levels in VASP, 4 runs (100 atoms): 223 to 815 s each on 16 vCPUs (AMD EPYC).", "r²SCAN optical spectrum in VASP, 4 runs (100 atoms): 659 to 745 s each on 16 vCPUs (AMD EPYC)."]}